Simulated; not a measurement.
{"formula": "Li8N2Te", "space_group": "I4_1md", "property": "point defect", "of": {"defect": "Te vacancy"}, "method": {"name": "DD-RSH-CAM supercell at one k-point, with the atoms held where r²SCAN left them after a search in PBEsol, and corrected for its size", "program": "VASP 6.6.1, with our DFT code for the band gap and the permittivities, and pydefect 0.10.1 for the correction", "known_error": "Seven anion vacancies' levels were 0.2 eV from measured ones on average."}, "notes": ["Charges from +2 to −4 were calculated, in a supercell of 88 atoms whose images lie 10.1 Å apart. There, at one mean-value k-point, away from Γ, VASP relaxed 19 defect structures with PBEsol, and then, with r²SCAN, the best at each charge that the defect held. A relaxation stops, often at its first step in the second functional, once it is predicted to gain under 4 meV more in the first or 8 meV in the second, and that gain is counted. One that runs out of steps may have up to 50 meV left. The size correction (after Kumagai and Oba) uses a static permittivity of 14.9 to 15.2 by axis.", "VASP then ran DD-RSH-CAM on seven of the defect's structures and on the perfect cell, with the atoms held. Those are the states that were stable in r²SCAN or might become so, and the hybrid hasn't tested any other charge. The valence-band top is the perfect cell's highest level, moved by r²SCAN's step from its k-point to the true top, and the gap of 4.0 eV is DD-RSH-CAM's by our DFT code. These values leave out spin–orbit coupling, which narrows the ground state's gap by 0.04 eV. DD-RSH-CAM's share of exact exchange falls from 100% at short range to 18% at long range, which is the inverse of the crystal's electronic permittivity, and is half way between at 0.4 Å.", "The remaining notes are on the crystal's structure and ground state.", "The gap in r²SCAN is typically 20 to 30% too narrow, by our tests."], "caution": "Some of these results are doubtful; see the notes after them.", "structure": {"cell": {"a": 7.167, "c": 10.191}, "sites": [["Li", "4a", 0, 0, 0], ["Li", "4a", 0, 0, 0.4178], ["Li", "8b", 0, 0.1542, 0.1845], ["Li", "16c", 0.1861, 0.2456, 0.5476], ["N", "8b", 0, 0.269, 0.3759], ["Te", "4a", 0, 0, 0.7296]], "relaxed_in": "r²SCAN", "starting_structure": "a calculated one from the Materials Project"}, "values": {"host_band_gap_eV": 3.98, "stable_charges": null, "transition_levels": [{"charges": "+2/+1", "above_valence_band_eV": 1.32, "below_conduction_band_eV": 2.66}, {"charges": "+1/0", "above_valence_band_eV": 1.96, "below_conduction_band_eV": 2.02}]}, "ground_state": {"method": "r²SCAN", "program": "our DFT code", "energy_above_hull_meV_per_atom": 0, "magnetic_order": "none"}, "notes_on_the_results": {"notes": ["The study in r²SCAN has these doubts. The closed shell at a charge of −2 came out unstable beside a stable open one, from whose structure it wasn't started. So a lower form or spin of it may have been missed, and its energy and levels aren't settled. A charge more negative than −2 would be unusual for this defect, and isn't counted. Whether a charge more negative than −2 is stable isn't known, since that turns on an energy that this method can't give. The hybrid ran only on its structures, so a level beside a charge of −2 and −3 isn't settled here either.", "As the Fermi level rises through the gap, the defect's charge seems to go from +2 to +1, then 0, then −3, then −4. (+2/+1) lies 1.32 eV above the valence-band top and 2.66 eV below the conduction-band bottom. (+1/0) lies 1.96 eV above the valence-band top and 2.02 eV below the conduction-band bottom. (0/−3) isn't settled, and came out 3.09 eV above the valence-band top and 0.89 eV below the conduction-band bottom. It takes more than one electron at once, but there the charge −1 lies 0.03 eV higher and −2 lies 0.10 eV higher, so near that a negative U isn't shown. (−3/−4) isn't settled, and came out 3.97 eV above the valence-band top and 0.01 eV below the conduction-band bottom.", "Counting from the valence-band top, the study from r²SCAN's energies, in HSE06's gap of 3.4 eV, has (+2/+1) at 0.95 eV; (+1/0) at 1.62 eV; (0/−1) at 2.70 eV; (−1/−3) at 2.71 eV. That puts (+2/+1) 2.44 eV, (+1/0) 1.76 eV, (0/−1) 0.69 eV and (−1/−3) 0.68 eV below HSE06's conduction-band bottom. Not all of that study's levels are settled.", "At a charge of +2, its 12 nearest Li (at first 2.76 to 3.24 Å away) move about 0.15 Å outwards. At a charge of +1, with one unpaired electron, its 12 nearest Li (at first 2.76 to 3.24 Å away) move about 0.05 Å outwards. At a charge of 0, its 12 nearest Li (at first 2.76 to 3.24 Å away) move by under 0.05 Å on average. At a charge of −3, with three unpaired electrons, one Li atom nearby moves 2.8 Å, into the empty site, and then has 11 Li at 2.65 to 3.20 Å, while one other Li atom moves 1.7 Å towards the site. At a charge of −4, with two unpaired electrons, one Li atom nearby moves 2.9 Å, into the empty site, and then has 11 Li at 2.62 to 3.16 Å, while one other Li atom moves 1.7 Å towards the site.", "That near the conduction-band bottom, and at so high a charge, (−3/−4) may not lie in the gap at all, given the error of the correction for the cell's size. At a charge of −3 or −4 the defect has more electrons than its kind usually holds. The extra electrons may be trapped on the host's atoms beside it, and no run shows whether they would be lower if trapped far away.", "Each charge's spin was chosen at a k-point that splits degenerate levels, and in PBEsol unless another came close there, so a higher one may be the true one. At a charge of −3 and −4 it has in effect become Li on Te's site beside a vacancy of Li. No barrier to that change was calculated, so a plain vacancy may persist, with other levels. Only the nearest neighbours are listed, so longer bonds may be left out."]}, "run_times": {"this_property": ["Our DFT code, r²SCAN DFPT permittivity and Born charges with their ground state (22 atoms, 75 k-points, further k-points of its own for the field's response): 12 s on 16 vCPUs (AMD EPYC).", "Our DFT code, RPA@r²SCAN dielectric matrix at one q-point with its ground state (22 atoms, 4 k-points, 1,092 empty bands, 150 eV screening cutoff): 31 s on 16 vCPUs (Intel Xeon).", "Our DFT code, DD-RSH-CAM single point (22 atoms, 75 k-points): 44 s on 16 vCPUs (AMD EPYC).", "Our DFT code, DD-RSH-CAM's screened stand-in single point with band energies (22 atoms, 75 k-points, bands at 4 k-points): 86 s on 16 vCPUs (AMD EPYC).", "Our DFT code, r²SCAN single point (22 atoms, 75 k-points): 12 s on 4 vCPUs (AMD EPYC).", "Our DFT code, HSE06 single point with band energies (22 atoms, 75 k-points, bands at 4 k-points): 1.8 min on 16 vCPUs (AMD EPYC).", "Our DFT code, r²SCAN single point with band energies (22 atoms, 75 k-points, bands at 4 k-points): 11 s on 4 vCPUs (AMD EPYC).", "Our DFT code, r²SCAN DFPT Γ-point phonons, permittivity and Born charges with their ground state (22 atoms, 75 k-points, further k-points of its own for the field's response): 39 s on 16 vCPUs (AMD EPYC).", "pydefect, finite-size charge corrections, 28 runs: 2 to 4 s each on 4 vCPUs, summing to 63 s.", "Its runs, timed or not, include those on the perfect crystal, and the semilocal search for the defect's structures."]}}